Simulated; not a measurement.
{"formula": "YMnCo4", "space_group": "F-43m", "property": "optical response and colour of a metal", "method": {"name": "r²SCAN", "program": "dft", "known_error": "In our tests on 21 metals, its reflectance near 633 nm missed the measured one by 4 percentage points in the median, but by 19 to 28 in copper, TiN and AuAl₂, and in an earlier test by 38 in VN."}, "notes": ["The spectrum is that of independent particles, without local fields or spin–orbit coupling. The free electrons' damping isn't calculated, but taken as 0.1 eV. The transitions between bands are smeared by 0.1 eV, and their lifetimes, which would smooth peaks and dips, are left out.", "A reflectance is a flat surface's at normal incidence, and the colour is that of its mirror reflection in daylight. They and ε are means over polarisations. The film is free-standing and has that mean ε, and the sunlight is AM1.5G. The sphere is far smaller than the wavelength, and a value for a range is a mean over photon energy.", "These are the figures of the magnetic order that is given, and can change much with that order. The plasma energy and colour can be far off if the moments are false.", "The lowest plasmon is taken as the first energy at which ε₁ rises through zero with an ε₂ under 2, or under 5 if that zero is sharp. The strongest peak of energy loss can lie far higher. Over 8 eV ε₁ often grazes zero, so the plasmon can be many eV wide, and another zero could have counted. Its energy hasn't been tested against measurement.", "The remaining notes are on the crystal's structure and ground state.", "r²SCAN puts the magnetic metals Cr, Fe and Co too low in energy beside many of their compounds, so one that has been made can seem unstable, most of all where that element is among its competing phases.", "r²SCAN can give a metal moments that are too large, or that the real one lacks, and can choose the wrong order."], "values": {"unscreened_plasma_energy_of_free_electrons_eV": 4.1, "lowest_plasmon_eV": 9.22, "interband_onset_eV": null, "reflectance_percent": {"450 nm": 57, "550 nm": 61, "633 nm": 62, "650 nm": 62}, "permittivity_at_633_nm": {"ε1": -6.1, "ε2": 25}, "interband_ε2": {"0.5 eV": 29, "0.75 eV": 39, "1 eV": 47, "1.25 eV": 52, "1.5 eV": 36, "2 eV": 24, "3 eV": 12, "5 eV": 6.4}, "plasmonic_quality_−ε1/ε2_at_633_nm": 0.25, "colour_CIELAB": {"L*": 83, "a*": 0, "b*": 4, "C*": 4}, "sunlight_absorbed_by_an_opaque_piece_percent": 37, "daylight_through_a_10_nm_film_percent": 21, "absorption_of_a_small_sphere_in_water_um2_per_um3": {"400 to 700 nm": 16, "700 to 1350 nm": 3.6}, "mean_interband_ε2_from_800_to_2500_nm": 43}, "structure": {"cell": {"a": 6.945}, "sites": [["Y", "4a", 0, 0, 0], ["Mn", "4c", 0.25, 0.25, 0.25], ["Co", "16e", 0.6242, 0.6242, 0.6242]], "relaxed_in": "r²SCAN", "starting_structure": "a calculated one from the Alexandria database"}, "ground_state": {"method": "r²SCAN", "program": "dft", "energy_above_hull_meV_per_atom": 32, "magnetic_order": "ferromagnetic"}, "notes_on_the_results": {"notes": ["The mean ε₁ first rises through zero at 0.61 eV, but with an ε₂ of 37 that is too damped to count as a plasmon. The lowest zero that is sharp, or has little loss, is the plasmon at 9.22 eV.", "Up to 8 eV, the mean ε₂ of the transitions between bands has local peaks of 60 at 1.2 eV and 7.7 at 6.2 eV. It is already over 1 at 0.3 eV, the lowest energy that is looked at, so no onset is given. A clear window, in which it stays under 1 just above the plasmon, is looked for only where the plasmon lies under 5 eV.", "The absorption of a small sphere of it in water has no strong, clear peak between 0.5 and 5 eV, but rises to 67 μm² per μm³ by 5 eV. The sphere's plasmon needs ε₁ near −3.5 and a small ε₂.", "The remaining notes are on the crystal's structure and ground state.", "The search of magnetic orders also led to another form, with space group I-4m2 and 13.95 Å³ per atom, which is 4 meV per atom lower."]}, "run_times": {"this_property": ["r²SCAN single point with independent-particle optics (6 atoms, 1,024 k-points, 110 bands, k·p interpolation between the k-points, spin-polarised): 82 s on 4 vCPUs (AMD EPYC)."]}}